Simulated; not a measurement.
{"formula": "AgZrSi2O7", "space_group": "C2", "property": "phonon spectrum", "method": {"name": "harmonic phonons by finite displacements in r²SCAN", "program": "The DFT code for the forces and phonopy 4.13 for the interpolation, with our own scripts for the force constants and sums", "known_error": "In our tests of r²SCAN on magnetic insulators, mostly with a U, the highest optical frequency at Γ, without any longitudinal shift, was typically 1% from the measured one and at worst 35% (17 crystals), and the entropy, which lacks the spins' part, up to 22% too low (4)."}, "notes": ["The force constants are from frozen waves at 6 distinct wavevectors, on a superlattice that is at least 9 Å across.", "The LO–TO splitting is from Born charges and ε∞ found by perturbation theory with PBEsol+U, on the crystal as relaxed in PBEsol+U, with a U of 5 eV on Ag, so the longitudinal modes and the highest frequency are less sure than the rest.", "The optical frequencies at Γ are without the shift of the longitudinal modes.", "The sums over the modes are given whether or not the crystal survives to each temperature, and leave out anharmonicity, thermal expansion and the spins' part.", "An instability between the calculated wavevectors could be missed, as could a weak one to a uniform strain.", "The Debye temperature is that of a Debye spectrum with the same mean frequency, and can lie far from the usual one, which rests on the sound waves.", "The dispersion's lines are in the reciprocal axes of the conventional cell, and run from Γ up to the wave that doubles the primitive cell. A point with * is interpolated, which is least sure for the lowest branches, and can make a real mode imaginary. At ζ = 0 the longitudinal modes have their shift for that direction. On a superlattice under 10 Å across, a low mode with * can be off by half or more, as one was in our test of HfVGe. Here the interpolation may well make the lowest modes too soft.", "A negative frequency is an imaginary one.", "Wavevectors q are in the reciprocal axes of the conventional cell. After ≡ comes the shortest equivalent one.", "The remaining notes are on the crystal's structure and ground state.", "r²SCAN can choose the wrong magnetic order, or give one to a crystal that really has none."], "caution": "Some of these results are doubtful; see the notes after them.", "structure": {"cell": {"a": 6.837, "b": 8.579, "c": 4.77, "beta": 103.77}, "sites": [["Ag", "2a", 0, 0, 0], ["Zr", "2a", 0, 0.6168, 0], ["Si", "4c", 0.2041, 0.2903, 0.4141], ["O", "2b", 0, 0.2321, 0.5], ["O", "4c", 0.1214, 0.8015, 0.2866], ["O", "4c", 0.1718, 0.4559, 0.251], ["O", "4c", 0.2463, 0.6535, 0.7999]], "relaxed_in": "r²SCAN", "starting_structure": "a calculated one from the Open Quantum Materials Database"}, "values": {"has_imaginary_modes": null, "highest_frequency_cm-1": 1114, "optical_frequencies_at_gamma_cm-1": [28, 123, 126, 144, 152, 181, 209, 221, 254, 271, 322, 335, 344, 373, 382, 427, 432, 480, 489, 500, 518, 556, 696, 843, 865, 868, 910, 943, 998, 1084], "highest_longitudinal_frequency_at_gamma_cm-1": 1114, "frequencies_at_zone_boundary_cm-1": {"q = (1, 0, 0) ≡ (0, 1, 0)": [15, 94, 123, 129, 141, 146, 169, 188, 222, 224, 233, 239, 255, 321, 322, 364, 372, 377, 431, 448, 475, 477, 486, 525, 545, 727, 839, 868, 902, 935, 942, 1041, 1087], "q = (0, 0, 1/2)": [18, 109, 111, 126, 141, 145, 163, 181, 205, 209, 223, 255, 278, 304, 307, 358, 368, 427, 430, 445, 447, 460, 515, 516, 573, 696, 856, 869, 903, 916, 966, 1046, 1093], "q = (1, 0, 1/2) ≡ (0, 1, 1/2)": [33, 79, 93, 102, 116, 124, 157, 183, 185, 215, 220, 258, 291, 292, 312, 337, 368, 391, 425, 437, 461, 473, 521, 538, 552, 711, 860, 867, 886, 897, 976, 1010, 1092], "q = (1/2, 1/2, 0)": [42, 77, 107, 126, 130, 149, 157, 174, 192, 198, 241, 242, 266, 304, 335, 349, 373, 411, 422, 437, 474, 487, 511, 522, 579, 697, 858, 862, 894, 917, 952, 1025, 1102], "q = (1/2, 1/2, 1/2)": [48, 84, 104, 111, 126, 146, 171, 173, 188, 208, 239, 253, 264, 285, 319, 360, 376, 405, 418, 434, 464, 487, 521, 539, 557, 696, 841, 875, 889, 915, 970, 1021, 1093]}, "dispersion_cm-1": {"(ζ, 0, 0)": {"ζ = 0": [0, 0, 0, 53, 123, 126, 152, 157, 183, 221, 234, 254, 273, 326, 335, 356, 373, 382, 427, 455, 480, 492, 500, 518, 592, 696, 843, 868, 903, 910, 952, 998, 1103], "ζ = 1/2*": [41, 85, 112, 123, 131, 149, 161, 170, 183, 195, 231, 256, 268, 304, 340, 349, 370, 416, 421, 445, 475, 484, 507, 518, 578, 702, 856, 863, 896, 925, 944, 1022, 1100], "ζ = 1": [15, 94, 123, 129, 141, 146, 169, 188, 222, 224, 233, 239, 255, 321, 322, 364, 372, 377, 431, 448, 475, 477, 486, 525, 545, 727, 839, 868, 902, 935, 942, 1041, 1087]}, "(0, ζ, 0)": {"ζ = 0": [0, 0, 0, 28, 123, 126, 143, 152, 181, 209, 228, 267, 271, 323, 336, 344, 382, 403, 427, 432, 489, 490, 501, 533, 556, 704, 843, 865, 889, 927, 943, 1041, 1084], "ζ = 1/2*": [-8, 66, 86, 114, 139, 142, 159, 167, 187, 209, 235, 257, 259, 324, 328, 349, 379, 388, 428, 438, 484, 484, 495, 539, 541, 715, 842, 866, 896, 931, 943, 1042, 1086], "ζ = 1": [15, 94, 123, 129, 141, 146, 169, 188, 222, 224, 233, 239, 255, 321, 322, 364, 372, 377, 431, 448, 475, 477, 486, 525, 545, 727, 839, 868, 902, 935, 942, 1041, 1087]}, "(0, 0, ζ)": {"ζ = 0": [0, 0, 0, 34, 123, 126, 144, 152, 182, 211, 221, 254, 303, 323, 335, 356, 373, 388, 427, 432, 480, 493, 500, 518, 557, 696, 850, 868, 910, 919, 998, 1005, 1088], "ζ = 1/4*": [15, 69, 87, 119, 124, 143, 154, 161, 175, 203, 232, 247, 297, 313, 323, 360, 372, 395, 430, 437, 468, 478, 507, 519, 565, 696, 853, 869, 907, 918, 974, 1034, 1090], "ζ = 1/2": [18, 109, 111, 126, 141, 145, 163, 181, 205, 209, 223, 255, 278, 304, 307, 358, 368, 427, 430, 445, 447, 460, 515, 516, 573, 696, 856, 869, 903, 916, 966, 1046, 1093]}}, "density_of_states": {"bin_width_cm-1": 100, "percent_of_modes": [8, 19, 14, 12, 14, 9, 1, 2, 9, 6, 6, 0]}, "mean_frequency_cm-1": 442, "mean_frequency_by_element_cm-1": {"Ag": 114, "Zr": 221, "Si": 577, "O": 481}, "debye_temperature_of_the_mean_frequency_K": 847, "widest_gap_cm-1": 112, "branch_groups": [{"branches": 25, "range_cm-1": [0, 597], "kinetic_energy_percent": {"O": 62, "Si": 14, "Ag": 12, "Zr": 12}}, {"branches": 1, "range_cm-1": [690, 727], "kinetic_energy_percent": {"Si": 54, "O": 44}}, {"branches": 4, "range_cm-1": [839, 935], "kinetic_energy_percent": {"O": 68, "Si": 32}}, {"branches": 2, "range_cm-1": [942, 1046], "kinetic_energy_percent": {"O": 74, "Si": 26}}, {"branches": 1, "range_cm-1": [1084, 1114], "kinetic_energy_percent": {"O": 82, "Si": 17}}], "zero_point_energy_meV_per_atom": 82.1, "vibrational_free_energy_meV_per_atom": {"50 K": 82, "100 K": 80, "200 K": 71, "298 K": 55, "600 K": -26, "1000 K": -186}, "vibrational_entropy_J_per_K_mol_atoms": {"50 K": 1.7, "100 K": 5.1, "200 K": 12.3, "298 K": 18.4, "600 K": 32.3, "1000 K": 44.1}, "isochoric_heat_capacity_J_per_K_mol_atoms": {"50 K": 3.0, "100 K": 7.3, "200 K": 13.5, "298 K": 17.2, "600 K": 22.1, "1000 K": 23.8}, "isochoric_specific_heat_at_298_K_J_per_g_K": 0.515, "mean_on_site_force_constant_N_per_m": {"Ag": 128, "Zr": 354, "Si": 695, "O": 301}, "rms_displacement_along_one_axis_at_298_K_Å": null, "rms_displacement_along_one_axis_at_0_K_Å": null, "rms_displacement_by_axis_at_298_K_Å": null}, "ground_state": {"method": "r²SCAN", "program": "dft", "energy_above_hull_meV_per_atom": 72, "magnetic_order": "antiferromagnetic"}, "notes_on_the_results": {"notes": ["No mode is imaginary at the wavevectors that were calculated. Between them the interpolation dips to 25i cm⁻¹ in a few modes, which is probably its own error. Calculated directly at q = (0, 1/3, 0), where it gave 15i, the lowest mode is 9 cm⁻¹.", "The zone's boundary is listed only where a wave doubles the cell. The softest mode there has 93% of its kinetic energy on Ag. Ag moves furthest.", "The displacements are unsettled and may be far off, and the sums at 50 to 200 K are less sure than the rest, since they rest on the longest waves, which the interpolation makes too soft.", "A mode at Γ or on the zone's boundary is too soft, beside the calculation's noise, to be sure of its frequency or that it's real.", "The forces are those of its calculated antiferromagnetic order at 0 K.", "The remaining notes are on the crystal's structure and ground state.", "Without a U, the gap in r²SCAN of a compound with moments on an open d shell can be several times too narrow."]}, "run_times": {"this_property": ["r²SCAN single point, 174 runs (spin-polarised): from 14 s (22 atoms, 192 k-points) to 5.3 min (66 atoms, 70 k-points) on 16 vCPUs, summing to 3.4 h.", "PBEsol+U single point, 4 runs (22 atoms, spin-polarised): from 15 s (20 k-points, light settings) to 25 s (36 k-points) on 4 vCPUs (Intel Xeon), summing to 80 s.", "PBEsol+U single point, 2 runs (22 atoms, spin-polarised): 17 s (160 k-points) and 18 s (144 k-points) on 16 vCPUs (Intel Xeon).", "PBEsol+U search for the lowest filling of the orbitals, 2 runs (22 atoms, 12 k-points, spin-polarised, light settings): 10 to 13 s each on 4 vCPUs (Intel Xeon).", "PBEsol+U relaxation (22 atoms, 72 k-points, spin-polarised, 6 steps): 14 s on 16 vCPUs (AMD EPYC).", "PBEsol+U single point with band energies, 3 runs (22 atoms, 144 k-points, spin-polarised): from 22 s (bands at 78 k-points) to 63 s (bands at 172 k-points) on 16 vCPUs, summing to 1.9 min.", "PBEsol+U DFPT permittivity and Born charges with their ground state (22 atoms, 90 k-points, further k-points of its own for the field's response, spin-polarised): 1.9 min on 16 vCPUs (Intel Xeon).", "phonopy, phonon spectrum and thermal properties from given force constants (11 atoms): 4 s on 4 vCPUs (AMD EPYC).", "phonopy, phonon density of states from given force constants (11 atoms): 3 s on 4 vCPUs (AMD EPYC).", "phonopy, phonon dispersion from given force constants (11 atoms): 2 s on 4 vCPUs (AMD EPYC).", "Together these used 55 vCPU-hours."]}}